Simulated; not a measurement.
{"formula": "C8H12ClN3O3S", "space_group": "P2_1", "property": "Bader charges", "method": {"name": "r²SCAN+rVV10, with Bader's analysis of the density", "program": "our DFT code", "known_error": "In our tests on over 100 crystals, our DFT code's and VASP's mean charges of an element differed by 0.01 e in the median, and by about 0.3 e at most, in perchlorates, where our DFT code's match a calculation with all the electrons."}, "notes": ["Sites are numbered by element in the order of the structure's list, and are given only where an element's atoms differ by 0.05 e or more.", "A Bader charge is not an oxidation state: in a salt it's usually smaller, and in an alloy it also counts how the atoms share the space.", "Our own script averages the atoms' charges, and gives any maximum of the density on a bond between two like atoms of a non-metal or metalloid to those atoms.", "The remaining notes are on the crystal's structure and ground state.", "In a crystal of molecules, the gap in r²SCAN+rVV10 was typically 35 to 45% narrower than by G₀W₀ in our tests."], "values": {"mean_charges_e": {"C": 0.67, "H": 0.24, "O": -1.17, "N": -1.31, "S": 0.0, "Cl": -0.76}, "charges_of_unlike_sites_e": {"C1": 1.16, "C2": 0.43, "C3": 0.09, "C4": 0.56, "C5": 0.41, "C6": 1.98, "C7": -0.12, "C8": 0.88, "H1": 0.2, "H2": 0.49, "H3": 0.01, "H4": 0.6, "H5": 0.04, "H6": 0.07, "H7": 0.14, "H8": 0.49, "H9": 0.51, "H10": 0.1, "H11": 0.09, "H12": 0.09, "O1": -1.19, "O2": -1.11, "O3": -1.23}, "mean_basin_volumes_Å3": {"C": 7.4, "H": 4.7, "O": 15.3, "N": 13.6, "S": 27.7, "Cl": 33.5}}, "structure": {"cell": {"a": 5.75, "b": 16.304, "c": 6.215, "beta": 114.63}, "sites": [["C", "2a", 0.0018, 0, 0.0404], ["C", "2a", 0.0436, 0.098, 0.7761], ["C", "2a", 0.1053, 0.5433, 0.1756], ["C", "2a", 0.1254, 0.2515, 0.3178], ["C", "2a", 0.3922, 0.237, 0.5099], ["C", "2a", 0.4062, 0.0706, 0.1437], ["C", "2a", 0.3857, 0.2588, 0.9132], ["C", "2a", 0.4471, 0.1714, 0.8702], ["H", "2a", 0.0259, 0.6334, 0.3859], ["H", "2a", 0.0501, 0.4213, 0.7303], ["H", "2a", 0.0781, 0.1996, 0.1938], ["H", "2a", 0.1237, 0.8119, 0.604], ["H", "2a", 0.126, 0.3074, 0.2204], ["H", "2a", 0.1797, 0.2667, 0.8548], ["H", "2a", 0.3002, 0.5324, 0.2996], ["H", "2a", 0.3109, 0.4335, 1.0091], ["H", "2a", 0.3222, 0.9884, 0.3526], ["H", "2a", 0.3539, 0.6564, 0.0174], ["H", "2a", 0.5099, 0.7764, 0.9025], ["H", "2a", 0.5328, 0.232, 0.4345], ["O", "2a", 0.0595, 0.7556, 0.5884], ["O", "2a", 0.3937, 0.1617, 0.6286], ["O", "2a", 0.373, 0.5815, 0.7171], ["N", "2a", 0.1245, 0.4443, 0.8974], ["N", "2a", 0.2468, 0.0172, 0.1902], ["N", "2a", 0.2918, 0.1111, 0.928], ["S", "2a", 0.4972, 0.818, 0.2653], ["Cl", "2a", 0.3188, 0.9229, 0.6638]], "relaxed_in": "r²SCAN+rVV10", "starting_structure": "a measured one from the Crystallography Open Database"}, "ground_state": {"method": "r²SCAN+rVV10", "program": "our DFT code", "energy_above_hull_meV_per_atom": 207, "magnetic_order": "none"}, "notes_on_the_results": {"notes": ["The remaining notes are on the crystal's structure and ground state.", "Its volume ends 7% smaller than in the measured structure from which it began. The calculation leaves out thermal and zero-point expansion."]}, "run_times": {"this_property": ["Our DFT code, r²SCAN+rVV10 single point with Bader charges (56 atoms, 84 k-points): 47 s on 16 vCPUs (Intel Xeon)."]}}